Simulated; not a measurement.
{"formula": "LaMg4Ni", "space_group": "Pmma", "property": "electric field gradients and quadrupole couplings", "method": {"name": "r²SCAN", "program": "our DFT code", "known_error": "In our tests on 74 crystals, 83 quadrupole couplings of various elements lay typically 10% from the measured ones, and within 25% four times in five, though small ones can be far off."}, "notes": ["The gradients are for atoms at rest. Vzz is the tensor's principal value of largest size. A coupling is the size of eQVzz/h, for the isotope's tabulated quadrupole moment Q (Stone, IAEA, INDC(NDS)-0833, 2021). A site's number counts its element's sites in the structure's order.", "The gradient at Ni is less sure than the known error says. In our repeats of gradients over 0.3 × 10²¹ V/m² that passed our other checks, our DFT code's and VASP's sizes differed by over a quarter at 17 of 48 sites of Ni and 12 of 44 of Ir, against 4% of all others."], "caution": "Some of these results are doubtful; see the notes after them.", "structure": {"cell": {"a": 8.43, "b": 4.426, "c": 7.334}, "sites": [["La", "2e", 0.25, 0, 0.4182], ["Mg", "2a", 0, 0, 0], ["Mg", "2f", 0.25, 0.5, 0.0439], ["Mg", "4j", 0.0644, 0.5, 0.7072], ["Ni", "2e", 0.25, 0, 0.785]], "relaxed_in": "r²SCAN", "starting_structure": "a calculated one from the Alexandria database"}, "values": {"sites": {"La": {"Vzz_1e21_V_per_m2": -5.47, "asymmetry": 0.25, "Vzz_axis": "along b", "isotope": "139La", "quadrupole_coupling_size_MHz": 27.2, "highest_NQR_line_MHz": 5.8}, "Mg1": {"Vzz_1e21_V_per_m2": -1.71, "asymmetry": 0.12, "isotope": "25Mg", "quadrupole_coupling_size_MHz": 8.23, "highest_NQR_line_MHz": 2.46}, "Mg2": {"Vzz_1e21_V_per_m2": 0.5, "asymmetry": 0.22, "isotope": "25Mg", "quadrupole_coupling_size_MHz": 2.42, "highest_NQR_line_MHz": 0.718}, "Mg3": {"Vzz_1e21_V_per_m2": 1.03, "asymmetry": 0.16, "isotope": "25Mg", "quadrupole_coupling_size_MHz": 4.97, "highest_NQR_line_MHz": 1.48}, "Ni": {"Vzz_1e21_V_per_m2": 6.19, "asymmetry": 0.07, "isotope": "61Ni", "quadrupole_coupling_size_MHz": 24.2, "highest_NQR_line_MHz": 12.1}}}, "ground_state": {"method": "r²SCAN", "program": "our DFT code", "energy_above_hull_meV_per_atom": 17, "magnetic_order": "none"}, "notes_on_the_results": {"notes": ["At Mg1, Mg2, Mg3 and Ni, a coarser mesh of k-points may change the gradient by up to a quarter, or by 0.04 × 10²¹ V/m² where it is small."]}, "run_times": {"this_property": ["Our DFT code, r²SCAN single point with electric field gradients, 2 runs (12 atoms): 13 s (320 k-points) and 26 s (720 k-points) on 16 vCPUs (AMD EPYC)."]}}